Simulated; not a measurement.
{"formula": "IrPTe", "space_group": "Pbca", "property": "refractive index and optical absorption", "method": {"name": "r²SCAN by independent particles, moved to HSE06's gap, without excitons, local fields, phonons or spin–orbit coupling", "program": "dft", "known_error": "In our tests on 54 crystals with direct gaps over 1.2 eV, it missed the refractive index measured below the gap by 3% on average, while Abbe numbers were about a quarter too high, and absorption near the edge was often only half the measured."}, "notes": ["If p, d or f levels of Ir and Te form a band edge, spin–orbit coupling mixes them, which can brighten a weak or forbidden transition, though not one that parity forbids, and can shrink the spread between polarisations.", "The onsets share the error of HSE06's gap. In our tests on nine compounds of Pd, Pt or Ir without moments, none an oxide, fluoride or chloride, HSE06 missed the measured gap by 0.3 eV on average, either way.", "Coordinates of k are in the reciprocal axes of the conventional cell.", "The remaining notes are on the crystal's structure and ground state.", "A real form can lie above another if it is made at high pressure or temperature. DFT can also misrank two forms, as r²SCAN puts rutile above anatase, and hcp Co above bcc."], "caution": "Some of these results are doubtful; see the notes after them.", "values": {"refractive_index_at_long_wavelengths": 3.95, "electronic_permittivity": 15.6, "refractive_index_at_589_nm": 4.78, "refractive_index_at_589_nm_by_polarisation": {"along a": 4.78, "along b": 4.53, "along c": 5.04}, "birefringence_at_long_wavelengths": 0.364, "birefringence_at_589_nm": 0.512, "abbe_number": null, "onset_of_direct_absorption_at_1_per_μm_eV": 1.74, "onset_above_band_gap_eV": 0.21, "onset_of_direct_absorption_at_10_per_μm_eV": 2.29, "direct_absorption_at_589_nm_per_μm": 5.5, "efficiency_of_an_ideal_solar_cell_0.5_μm_thick_by_direct_absorption_percent": 25.4}, "structure": {"cell": {"a": 6.069, "b": 6.089, "c": 12.305}, "sites": [["Ir", "8c", 0.0209, 0.174, 0.1418], ["P", "8c", 0.123, 0.5455, 0.1898], ["Te", "8c", 0.1197, 0.2112, 0.9271]], "relaxed_in": "r²SCAN", "starting_structure": "a calculated one from the Materials Project"}, "ground_state": {"method": "r²SCAN", "program": "dft", "energy_above_hull_meV_per_atom": 36, "magnetic_order": "none"}, "notes_on_the_results": {"notes": ["Every transition is moved up by 0.48 eV, which makes the least direct gap 1.60 eV, as in HSE06. The band gap in HSE06 is 1.53 eV, and without phonons nothing is absorbed between the two.", "The transition across r²SCAN's least direct gap, at a point near k = (0.4, 0, 0), is weak: its Kane energy 2|p|²/m is 0.36 eV, as a mean over polarisations (0.00 along a, 0.00 along b and 1.1 along c). The first transition at that point whose mean Kane energy is 1 eV or more lies 0.98 eV higher.", "Some polarisation reaches 1 per μm at 1.64 eV, and at 2.11 eV all of them do, a spread of 0.47 eV. By axis, it is first reached at 1.85 eV along a, 2.11 eV along b and 1.64 eV along c.", "Up to 9 eV, the mean ε₂, smoothed, has a peak of 23 at 4.2 eV.", "Light of 589 nm lies above the direct gap, so the index there is the real part of a complex one, which we haven't tested and which can change fast with the wavelength. The mean index rises by 0.7695 from 656 to 486 nm, for an Abbe number of 4.9, which doesn't count, since the crystal absorbs at or near those wavelengths.", "Sunlight (AM1.5G) offers 27.9 mA/cm² above the band gap of 1.53 eV, of which a film 500 nm thick on a mirror, with no reflection at its front, absorbs 22.5 by direct transitions. With only the radiative loss of a perfect absorber with that gap, a film's efficiency would be 25.4%.", "The remaining notes are on the crystal's structure and ground state.", "Another structure of this formula, one built by analogy with a form of IrAsTe, in space group P2_13, lies 28 meV per atom below the crystal.", "Without spin–orbit coupling, a narrow gap in r²SCAN of a compound of Sb, Te, Hg or Tl can be too wide as well as too narrow."]}, "run_times": {"this_property": ["HSE06 single point with band energies (24 atoms, 75 k-points, bands at 7 k-points): 73 s on 32 vCPUs (AMD EPYC).", "r²SCAN single point with independent-particle optics, 2 runs (24 atoms, 48 k-points): 54 s (1 k-point for the optics, 74 empty bands) and 20 min (129 empty bands) on 4 vCPUs (AMD EPYC).", "Together these used 2.0 vCPU-hours."]}}